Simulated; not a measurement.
{"formula": "Al6Ge5", "space_group": "R-3c", "property": "point defect", "of": {"defect": "Ga on Ge's site", "site": ["Ge", "18e", 0.3498, 0, 0.25]}, "method": {"name": "DD-RSH-CAM supercell at one k-point, with the atoms held where r²SCAN left them after a search in PBEsol, and corrected for its size", "program": "VASP 6.6.1, with our DFT code for the band gap and the permittivities, and pydefect 0.10.1 for the correction", "known_error": "Four deep acceptors' levels were 0.4 to 1.2 eV deeper than measured."}, "notes": ["Only the nearest neighbours are listed, so longer bonds may be left out.", "A shallow level's depth isn't the hybrid's own, since the model takes its mass and permittivity from the study in r²SCAN."], "caution": "Some of these results are doubtful; see the notes after them.", "structure": {"cell": {"a": 11.456, "c": 11.665}, "sites": [["Al", "36f", 0.0763, 0.2388, 0.4091], ["Ge", "12c", 0, 0, 0.1435], ["Ge", "18e", 0.3498, 0, 0.25]], "relaxed_in": "r²SCAN", "starting_structure": "a calculated one from the Materials Project"}, "values": {"host_band_gap_eV": 0.62, "stable_charges": [0, -1], "transition_levels": [{"charges": "0/-1", "above_valence_band_eV": 0.0, "below_conduction_band_eV": 0.62, "kind": "shallow acceptor"}]}, "ground_state": {"method": "r²SCAN", "program": "our DFT code", "energy_above_hull_meV_per_atom": 47, "magnetic_order": "none"}, "notes_on_the_results": {"notes": ["Charges from +1 to −1 were calculated, in a supercell of 66 atoms whose images lie 11.5 Å apart. There, at one mean-value k-point, away from Γ, VASP relaxed seven defect structures with PBEsol, and then, with r²SCAN, the best at each charge that the defect held. A relaxation stops, often at its first step in the second functional, once it is predicted to gain under 4 meV more in the first or 8 meV in the second, and that gain is counted. One that runs out of steps may have up to 50 meV left. The size correction (after Kumagai and Oba) uses a static permittivity of 32 to 49 by axis. Of two sites it is on the one that is lowest at a charge of −1, by 0.17 eV in PBEsol. Its other charges were started only there, and on another site its levels may differ.", "VASP then ran DD-RSH-CAM on two of the defect's structures and on the perfect cell, with the atoms held. Those are the states that were stable in r²SCAN or might become so, and the hybrid hasn't tested any other charge. The valence-band top is the perfect cell's highest level, moved by r²SCAN's step from its k-point to the true top, and the gap of 0.6 eV is DD-RSH-CAM's by our DFT code. DD-RSH-CAM's share of exact exchange falls from 100% at short range to 4% at long range, which is the inverse of the crystal's electronic permittivity, and is half way between at 0.4 Å.", "As the Fermi level rises through the gap, the defect's charge goes from 0 to −1. (0/−1) is shallow: no deeper state of its hole was found, and a hydrogen-like model with a calculated band mass of 0.4 free-electron masses binds it by under 0.01 eV. No positive state was found to be stable in the gap.", "Counting from the valence-band top, the study from r²SCAN's energies, in HSE06's gap of 0.8 eV, has (0/−1) shallow, under 0.01 eV from the valence-band top by a hydrogen-like model.", "At a charge of −1, it has 6 Al at 2.52 to 2.62 Å, where Ge had 6 Al at 2.55 to 2.63 Å.", "In DD-RSH-CAM some of the charge is in a band at a charge of 0, so that state is left out.", "These further numbers aren't settled. A state at a charge of 0 isn't counted, since some of the charge is in a band. If it is counted, then by DD-RSH-CAM's own states, at 0 and −1, (0/−1) lies 0.09 eV inside the valence band. The energy of so spread a hole depends on the cell. At its one k-point, the perfect crystal's highest filled level lies 0.29 eV below the valence-band top, and the hole gains up to 0.07 eV by exchange with itself.", "The remaining notes are on the crystal's structure and ground state.", "At its size, the gap in r²SCAN is typically 20 to 40% too narrow, by our tests, and can be under half the real one."]}, "run_times": {"this_property": ["Our DFT code, r²SCAN DFPT permittivity and Born charges with their ground state (22 atoms, 54 k-points, 250-point k-mesh for the density and further k-points of its own for the field's response): 2.0 min on 16 vCPUs (AMD EPYC).", "Our DFT code, RPA@r²SCAN dielectric matrix at one q-point with its ground state (22 atoms, 1 k-point, 1,844 empty bands, 150 eV screening cutoff): 48 s on 16 vCPUs (AMD EPYC).", "Our DFT code, DD-RSH-CAM single point (22 atoms, 54 k-points): 3.3 min on 16 vCPUs (AMD EPYC).", "Our DFT code, DD-RSH-CAM's screened stand-in single point with band energies (22 atoms, 54 k-points, bands at 6 k-points): 4.8 min on 16 vCPUs (AMD EPYC).", "Our DFT code, r²SCAN single point (22 atoms, 3×3×3 k-mesh): 7 s on 4 vCPUs (AMD EPYC).", "Our DFT code, HSE06 single point with band energies (22 atoms, 54 k-points, bands at 6 k-points): 5.0 min on 16 vCPUs (AMD EPYC).", "Our DFT code, r²SCAN single point with band energies (22 atoms, 54 k-points, bands at 4 k-points): 11 s on 4 vCPUs (AMD EPYC).", "Our DFT code, r²SCAN DFPT Γ-point phonons, permittivity and Born charges with their ground state (22 atoms, 54 k-points, 250-point k-mesh for the density and further k-points of its own for the field's response): 2.5 min on 16 vCPUs (AMD EPYC).", "pydefect, finite-size charge corrections, 7 runs: 2 to 3 s each on 4 vCPUs (AMD EPYC), summing to 18 s.", "Its runs, timed or not, include those on the perfect crystal, and the semilocal search for the defect's structures."]}}